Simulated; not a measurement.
{"formula": "La2Bi7O14", "space_group": "P1", "property": "orbital make-up of the electronic states", "method": {"name": "r²SCAN, with Löwdin's projections of the states", "program": "our DFT code", "known_error": "In our tests on 61 crystals, our DFT code and VASP agreed within 0.05 eV on a centre and 1 point on a share nine times in ten, but another choice of orbitals often changes a share by 10 to 60% of itself, and typically moves a centre by 0.1 eV, or by 0.3 for an early metal's d and 0.7 for a metal's p."}, "notes": ["Our DFT code projects the states on free atoms' orbitals, made orthogonal by Löwdin's method, and our own script averages over energy, so counts and shares are approximate.", "A shell's centre is the mean energy of the middle 80% of its filled states, over all its element's atoms, and its marks are the means around their 10% and 90% points. Its count includes its share of the bonds, so a formally empty shell has one too.", "What a shell has below the lowest energy that is counted, as in the 2s bands of N, O and F, is left out, so its count can be short.", "Energies are from the valence-band top, and states are counted down to −12 eV, or −17 for Bi 6s. A shell may have gaps between its marks, so its centre is a mean and needn't be a level. Weight in a distant band can pull a mark far out, and the centre too.", "The shares of the highest filled and the lowest empty state are means over any states that are degenerate with them. Those within 0.3 eV can differ, since a flatter band nearby can outweigh that state.", "The rest of the states lies in shells that aren't named, such as most elements' outer s, or in no orbital, as between the atoms. Most metals' empty p shells aren't projected on, so their neighbours' counts and shares take in part of that weight.", "The d shell of La is wide enough to take in part of the neighbours' states, so its weight in the filled states can be too high.", "The f shell of La is empty in the free atom, so its count is mixed in from other states, and its weight in the filled states depends much on the projection.", "These states are calculated without spin–orbit coupling, which would split Bi 6p.", "The remaining notes are on the crystal's structure and ground state.", "r²SCAN can choose the wrong magnetic order, or give one to a crystal that really has none."], "caution": "The crystal's structure or ground state is in some doubt; see the notes after the results.", "values": {"filled_shells": {"La 5d": {"electrons_per_atom": 1.1, "centre_eV": -2.94, "lower_mark_eV": -4.9, "upper_mark_eV": -1.5}, "La 4f": {"electrons_per_atom": 0.2, "centre_eV": -1.95, "lower_mark_eV": -3.8, "upper_mark_eV": -0.9}, "Bi 6s": {"electrons_per_atom": 1.6, "centre_eV": -8.45, "lower_mark_eV": -10.2, "upper_mark_eV": -1.3}, "Bi 6p": {"electrons_per_atom": 1.4, "centre_eV": -3.51, "lower_mark_eV": -5.0, "upper_mark_eV": -1.3}, "O 2p": {"electrons_per_atom": 4.9, "centre_eV": -2.46, "lower_mark_eV": -5.2, "upper_mark_eV": -0.9}}, "shares_within_0.3_eV_of_the_valence_band_top_percent": {"O 2p": 68, "Bi 6s": 19, "Bi 6p": 9, "La 5d": 1, "the rest": 3}, "shares_within_0.3_eV_of_the_conduction_band_bottom_percent": {"O 2p": 66, "Bi 6s": 20, "Bi 6p": 10, "La 5d": 1, "the rest": 4}, "shares_of_the_highest_filled_state_percent": {"O 2p": 70, "Bi 6s": 18, "Bi 6p": 8, "the rest": 3}, "shares_of_the_lowest_empty_state_percent": {"O 2p": 65, "Bi 6s": 19, "Bi 6p": 11, "La 5d": 1, "the rest": 4}}, "structure": {"cell": {"a": 6.978, "b": 7.116, "c": 10.095, "alpha": 71.86, "beta": 73.38, "gamma": 61.55}, "sites": [["La", "1a", 0, 0, 0], ["La", "1a", 0.318, 0.3421, 0.0219], ["Bi", "1a", 0.1508, 0.7913, 0.6849], ["Bi", "1a", 0.3049, 0.524, 0.34], ["Bi", "1a", 0.4377, 0.0821, 0.7004], ["Bi", "1a", 0.5924, 0.8706, 0.3534], ["Bi", "1a", 0.6344, 0.7026, 0.0411], ["Bi", "1a", 0.7266, 0.3727, 0.6942], ["Bi", "1a", 0.935, 0.2373, 0.3373], ["O", "1a", 0.0113, 0.2114, 0.129], ["O", "1a", 0.0763, 0.6931, 0.91], ["O", "1a", 0.0915, 0.108, 0.7369], ["O", "1a", 0.1048, 0.4377, 0.2566], ["O", "1a", 0.2622, 0.9409, 0.3944], ["O", "1a", 0.3329, 0.6561, 0.1171], ["O", "1a", 0.3818, 0.4073, 0.7261], ["O", "1a", 0.3825, 0.0127, 0.9224], ["O", "1a", 0.5418, 0.197, 0.3612], ["O", "1a", 0.4936, 0.7638, 0.6761], ["O", "1a", 0.6279, 0.9651, 0.1244], ["O", "1a", 0.627, 0.5673, 0.2757], ["O", "1a", 0.6834, 0.3326, 0.9098], ["O", "1a", 0.7661, 0.0383, 0.6947]], "relaxed_in": "r²SCAN", "starting_structure": "a calculated one from the Alexandria database"}, "ground_state": {"method": "r²SCAN", "program": "our DFT code", "energy_above_hull_meV_per_atom": 66, "magnetic_order": "antiferromagnetic"}, "notes_on_the_results": {"notes": ["The remaining notes are on the crystal's structure and ground state.", "The crystal's relaxation moved far from the starting structure.", "Learned potentials relaxed some other structures of this formula and put them higher, and DFT didn't calculate them, so one may still be lower.", "The ground state's band edges weren't searched for again with spin–orbit coupling, so its gap with that may be too wide.", "In r²SCAN, a gap as narrow as this crystal's is often half the real one, or less."]}, "run_times": {"this_property": ["Our DFT code, r²SCAN single point with density of states (46 atoms, 36 k-points, 240-point k-mesh for the density of states, spin-polarised): 19 min on 16 vCPUs (AMD EPYC)."]}}